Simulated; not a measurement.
{"formula": "ZnP2O6", "space_group": "C2/c", "property": "doping limits", "method": {"name": "r²SCAN supercells of the charged native defects, at one k-point, corrected for their size, and set against HSE06's band edges", "program": "VASP 6.6.1, with our DFT code for the band edges and the permittivity, and pydefect 0.10.1 for the correction", "known_error": "Where two crystals' limits differed by 0.75 eV or more, the one with the lower value had reached the higher measured carrier density in 26 of 26 p-type pairs, mostly against three oxides, and 36 of 47 n-type ones, and in wide gaps the limits can be too hopeful by 0.7 eV or more."}, "notes": ["The limits are from vacancies of Zn, P and O; interstitial Zn, P and O; the antisites O on Zn, O on P, Zn on O, P on O, P on Zn and Zn on P. Net charges are in brackets, with any spin. With its electrons paired, each is taken at its usual charges, or, if it has none, at growing charges of both signs, up to one that is too great for it, and beyond 4 only as far as its ions' full charges lead. Unpaired electrons are tried where one of those states has a level for them. A listed state needn't be the defect's stable one anywhere in the gap, and at a high charge may include carriers that the host traps beside it. The supercell has 72 atoms, and its images lie 9.8 Å apart. There, at one mean-value k-point, away from Γ, VASP relaxed 126 defect structures with PBEsol, and then, with r²SCAN, each defect's best at each charge that it held. A relaxation stops, often at its first step in the second functional, once it is predicted to gain under 4 meV more in the first or 8 meV in the second, and that gain is counted. One that runs out of steps may have up to 50 meV left. The size correction (after Kumagai and Oba) uses a static permittivity of 5.6 to 7.5 by axis.", "A limit is the Fermi level at which the first of these native defects costs nothing, and says nothing of whether a dopant dissolves or is shallow.", "The remaining notes are on the crystal's structure and ground state.", "The gap in r²SCAN is typically 20 to 30% too narrow, by our tests."], "caution": "Some of these results are doubtful; see the notes after them.", "values": {"host_band_gap_eV": 7.08, "p_type_limit_above_valence_band_eV": 1.25, "n_type_limit_below_conduction_band_eV": 1.7, "growth_for_these_limits": "the best for each doping", "are_only_lower_bounds": true}, "structure": {"cell": {"a": 9.752, "b": 8.874, "c": 4.982, "beta": 108.44}, "sites": [["Zn", "4e", 0, 0.117, 0.25], ["P", "8f", 0.2132, 0.4101, 0.241], ["O", "8f", 0.125, 0.0734, 0.6578], ["O", "8f", 0.148, 0.494, 0.4584], ["O", "8f", 0.1495, 0.2571, 0.191]], "relaxed_in": "r²SCAN", "starting_structure": "a measured one from the Crystallography Open Database"}, "ground_state": {"method": "r²SCAN", "program": "our DFT code", "energy_above_hull_meV_per_atom": 0, "magnetic_order": "none"}, "notes_on_the_results": {"notes": ["Aligned by the mean electrostatic potential, HSE06's valence-band top lies 0.98 eV below r²SCAN's, and its conduction-band bottom 0.42 eV above r²SCAN's, whose gap is 5.68 eV with the supercell's settings. The chemical potentials are bounded by the crystal's competing phases, calculated in our DFT code with r²SCAN at 0 K, and by O₂ at 1000 K and 1 bar, with free energies from CODATA and the NIST-JANAF tables. Any lower form of its own formula is ignored.", "p-type limit: 1.25 eV, counted from the valence-band top into the gap. With the Fermi level there, interstitial Zn (2+) costs nothing. This is in the growth that favours p-type doping most, with chemical potentials, counted from the elements at 0 K, of −3.95 eV for Zn, −4.71 eV for P and −1.10 eV for O, in equilibrium with O₂ gas at 1000 K and 1 bar and solid ZnP₄O₁₁ from the Materials Project.", "In that growth, with the Fermi level at the valence-band top, the formation energies, in the order in which the donors would pin it, are −2.49 eV for interstitial Zn (2+), −2.34 eV for the O vacancy (2+), −3.65 eV for Zn on O (4+), −2.72 eV for P on Zn (3+), −1.92 eV for interstitial P (5+), −0.68 eV for P on Zn (2+, spin 1/2), −0.62 eV for interstitial P (4+, spin 1/2), −0.05 eV for Zn on O (3+, spin 1/2), 1.08 eV for P on O (4+, spin 1/2), 0.76 eV for Zn on O (2+), 2.54 eV for P on O (3+), 2.28 eV for the O vacancy (+, spin 1/2), 4.89 eV for P on O (2+, spin 1/2), 2.57 eV for interstitial Zn (+, spin 1/2), 6.22 eV for O on Zn (2+, spin 1), 5.21 eV for Zn on O (+, spin 1/2), 5.90 eV for O on Zn (+, spin 1/2), 6.74 eV for P on O (+) and 7.88 eV for O on P (+, spin 1). Where a defect costs more at a greater charge, by these energies it never takes that charge with the Fermi level in the gap. For P on O (5+) there is only a rough estimate from PBEsol, by which it would pin the Fermi level later. Interstitial Zn (2+) has 4 O at 1.95 to 2.01 Å.", "n-type limit: 1.70 eV, counted from the conduction-band bottom into the gap. With the Fermi level there, the Zn vacancy (2−) costs nothing. This is in the growth that favours n-type doping most, with chemical potentials, counted from the elements at 0 K, of −0.93 eV for Zn, −0.03 eV for P and −3.16 eV for O, in equilibrium with solid Zn₂P₂O₇ from the Materials Project and solid ZnP₂ from the Materials Project.", "In that growth, with the Fermi level at the conduction-band bottom, the formation energies, in the order in which the acceptors would pin it, are −3.41 eV for the Zn vacancy (2−), −3.49 eV for Zn on P (3−), −3.78 eV for O on Zn (4−), −1.72 eV for interstitial O (2−), −3.47 eV for the P vacancy (5−), −1.24 eV for O on Zn (3−, spin 1/2), −1.66 eV for the P vacancy (4−, spin 1/2), −0.21 eV for Zn on P (2−, spin 1/2), −0.02 eV for P on O (−), 0.21 eV for Zn on O (4−), 0.18 eV for P on O (3−), 1.21 eV for Zn on O (5−, spin 1/2), 0.81 eV for Zn on O (3−, spin 1/2), 0.76 eV for P on O (2−, spin 1/2), 0.83 eV for Zn on O (2−), 3.41 eV for O on P (5−), 1.97 eV for O on Zn (2−), 5.03 eV for O on P (4−, spin 1/2), 5.13 eV for O on P (3−), 1.78 eV for the Zn vacancy (−, spin 1/2), 2.05 eV for interstitial O (−, spin 1/2), 3.45 eV for Zn on O (−, spin 1/2), 7.19 eV for O on P (2−, spin 1/2), 6.51 eV for O on Zn (−, spin 1/2) and 11.20 eV for O on P (−). Where a defect costs more at a greater charge, by these energies it never takes that charge with the Fermi level in the gap. For O on P (7−) there is only a rough estimate from PBEsol, by which it would pin the Fermi level later. Around the Zn vacancy (2−), its 6 nearest O (at first 2.01 to 2.22 Å away) move about 0.1 Å outwards.", "HSE06 often falls short in a gap this wide. DD-RSH-CAM, a hybrid whose exact exchange follows the crystal's screening in r²SCAN, puts the band edges 9.8 eV apart, by our DFT code and without spin–orbit coupling. In oxides that is often 0.5 eV or more too wide. With its edges in place of HSE06's, the same defects would give a p-type limit of 3.11 eV and an n-type limit of 2.53 eV. That can't be trusted across so large a difference, but the limits from HSE06 are probably too hopeful.", "O on Zn (4+), O on Zn (3+), O on P (3+), O on P (2+), P on O (7+) and P on O (6+) are left out, since each doesn't hold that charge here, and takes electrons from the valence band or from distant atoms. Whether a defect holds a charge was tested only in PBEsol or r²SCAN, so a state that is left out might be held with the Fermi level between r²SCAN's band edge and HSE06's. One of the runs for O on P (7−) gave no usable energy, so a cheaper form may have been missed. A hole or an electron in a wide orbital that is made of a band's own states is taken to move with that band's edge from r²SCAN to HSE06. The formation energies above include that change, which is 1.95 eV for O on Zn (2+, spin 1) and 0.98 eV for O on Zn (+, spin 1/2)."]}, "run_times": {"this_property": ["Our DFT code, r²SCAN single point (18 atoms, 48 k-points): 9 s on 4 vCPUs (AMD EPYC).", "Our DFT code, HSE06 single point with band energies (18 atoms, 30 k-points, bands at 3 k-points): 57 s on 16 vCPUs (AMD EPYC).", "Our DFT code, r²SCAN single point with band energies (18 atoms, 90 k-points, bands at 4 k-points): 16 s on 4 vCPUs (AMD EPYC).", "Our DFT code, r²SCAN DFPT Γ-point phonons, permittivity and Born charges with their ground state (18 atoms, 48 k-points, further k-points of its own for the field's response): 29 s on 16 vCPUs (AMD EPYC).", "pydefect, finite-size charge corrections, 172 runs: 2 to 3 s each on 4 vCPUs, summing to 6.2 min.", "Our DFT code, r²SCAN DFPT permittivity and Born charges with their ground state (18 atoms, 48 k-points, further k-points of its own for the field's response): 13 s on 16 vCPUs (AMD EPYC).", "Our DFT code, RPA@r²SCAN dielectric matrix at one q-point with its ground state (18 atoms, 3 k-points, 853 empty bands, 150 eV screening cutoff): 13 s on 16 vCPUs (AMD EPYC).", "Our DFT code, DD-RSH-CAM single point (18 atoms, 30 k-points): 39 s on 16 vCPUs (AMD EPYC).", "Our DFT code, DD-RSH-CAM's screened stand-in single point with band energies (18 atoms, 30 k-points, bands at 3 k-points): 67 s on 16 vCPUs (AMD EPYC).", "Its runs, timed or not, include those on the perfect crystal, and any on an element, but not those behind its hull of competing phases."]}}